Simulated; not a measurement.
{"material": "amorphous Al₅₅Si₃₂Ti₁₃ oxide", "family": "silicate glasses and oxynitrides", "design": {"base": "Al", "second": "Si", "second_percent": 32, "third": "Ti", "third_percent": 13, "fourth": null, "fourth_percent": 0, "nitrogen": 0}, "nominal_atomic_percent": {"Al": 20.18, "O": 63.3, "Si": 11.74, "Ti": 4.77}, "method": "One cell of this glass, which learned potentials quenched from the melt and DFT then relaxed. One cell's values scatter about the glass's. Springs kept the hot anions from pairing. So fast a quench leaves more disorder than a real glass has, and the composition may really crystallise or unmix. VASP then calculated the cells in r²SCAN+rVV10 at one k-point, without spin. A cell counts as relaxed if no force is over 0.15 eV/Å. A learned potential proposes how the ions follow a strain or a field, and directions in which it slides are pinned. That can leave one cell's modulus a fifth too high. The moduli are Voigt's averages, an upper bound. Neighbours are counted within 1.32 times the cation's usual distance to its three nearest anions, and their means are over the cations. The mean bond length averages each kind of bond's median. The formation energy is from the elements' crystals and molecules, whose runs had their own cutoff and k-meshes, with no correction. The electrons' responses are plain r²SCAN's. The spectrum is of independent electrons on a finer mesh, with the empty bands raised by HSE06's shift. Tauc's line is fitted where α is 30,000 to 100,000 per cm, and no gap is given where it ends well below the cells' lowest transitions. The index is at 633 nm, from ε∞ in a finite field, with that spectrum's dispersion.", "check_against_measurements": {"summary": "Against measurements on dense films and bulk glasses of oxides and oxynitrides, this method's mean error, and its root-mean-square error in a change, were: density 1% low and 5% (45 cases); Young's modulus 18% low and 21% (29 cases); index 1% high and 3% (34 cases); dielectric constant κ 3% low and 37% (76 cases); Tauc gap 13% low and 23% (31 cases, and 1 with no value). Over amorphous materials of all sorts, they were 1% high and 2% for 50 bond lengths, and 1% high and 13% for 53 coordination numbers. No formation energy or thermal conductivity was compared.", "properties": {"density": {"bar": "met", "least_change_taken_as_resolved": "12%"}, "Young's modulus": {"bar": "missed, with an error in a change of 21% (23% among films), against a bar of 11% and 64% for predicting no change", "least_change_taken_as_resolved": "26%"}, "refractive index": {"bar": "missed, with an error in a change of 4.1% among films, against a bar of 3.5% and 19% for predicting no change", "least_change_taken_as_resolved": "7%"}, "dielectric constant κ": {"bar": "missed, with an error in a change of 37% (45% among films), against a bar of 15% and 90% for predicting no change", "least_change_taken_as_resolved": "45%"}, "Tauc gap": {"bar": "missed, with an error in a change of 23%, against a bar of 9% and 39% for predicting no change", "least_change_taken_as_resolved": "26%"}, "mean bond length": {"bar": "missed, with an error in a change of 2.7% among films, against a bar of 2% and 22% for predicting no change", "least_change_taken_as_resolved": "4%"}, "mean coordination number": {"bar": "missed, with an error in a change of 13% (15% among films), against a bar of 10% and 69% for predicting no change", "least_change_taken_as_resolved": "17%"}}}, "atoms_in_the_cell": {"Al": 20, "O": 64, "Si": 12, "Ti": 5}, "density_g_per_cm3": 2.882, "youngs_modulus_gpa": 115.045, "mean_coordination": 4.541, "mean_bond_length_angstrom": 1.767, "formation_energy_ev_per_atom": -3.126, "static_dielectric_constant": 7.89, "refractive_index": 1.682, "tauc_gap_ev": 4.464, "bulk_modulus_gpa": 84.779, "shear_modulus_gpa": 45.157, "electronic_dielectric_constant": 2.771, "hse06_gap_between_levels_at_gamma_ev": 4.37, "failures": [], "structure_from_the_learned_potential": {"cubic_cell_side_angstrom": 10.733, "positions_angstrom": {"Al": [[10.259, 1.88, 2.624], [5.281, 7.935, 7.692], [3.879, 5.843, 8.419], [3.056, 9.379, 4.469], [8.519, 9.144, 4.205], [6.086, 2.311, 10.579], [3.784, 1.325, 1.651], [5.995, 5.54, 2.396], [6.955, 9.933, 6.853], [4.055, 0.214, 6.771], [1.9, 4.033, 9.952], [7.913, 1.636, 5.085], [7.016, 6.733, 5.438], [10.554, 7.785, 8.281], [4.032, 4.335, 0.716], [9.618, 6.598, 5.962], [3.165, 4.006, 3.557], [2.25, 1.417, 4.255], [5.787, 2.127, 7.681], [9.53, 5.37, 9.14]], "O": [[4.804, 3.202, 6.655], [5.097, 0.31, 2.113], [1.794, 2.364, 9.397], [1.111, 8.894, 1.185], [6.15, 9.267, 8.528], [8.313, 10.649, 7.566], [0.561, 1.955, 4.064], [2.159, 9.997, 8.882], [10.199, 8.228, 6.434], [4.386, 10.381, 10.263], [3.258, 2.288, 3.026], [2.386, 0.6, 0.814], [6.615, 8.167, 6.443], [10.596, 5.278, 5.37], [8.625, 1.9, 3.286], [2.089, 4.107, 0.999], [9.587, 6.391, 7.725], [5.691, 5.962, 8.658], [10.052, 1.205, 8.959], [6.42, 0.948, 9.521], [0.046, 10.693, 6.74], [6.208, 3.405, 9.149], [7.057, 2.256, 1.24], [1.538, 7.615, 7.979], [2.229, 10.473, 3.157], [4.363, 2.515, 0.431], [2.821, 4.78, 7.462], [6.768, 9.377, 0.31], [5.775, 6.354, 4.256], [7.074, 4.263, 2.962], [5.752, 4.857, 0.454], [10.092, 9.304, 8.975], [8.479, 7.414, 4.724], [1.678, 9.001, 5.428], [0.636, 2.938, 6.855], [10.409, 6.892, 9.946], [4.524, 6.693, 6.578], [9.2, 3.028, 5.421], [0.243, 4.372, 9.554], [10.71, 0.464, 1.784], [3.85, 9.209, 7.129], [3.431, 7.623, 4.178], [7.993, 5.354, 9.944], [3.969, 1.305, 8.204], [8.918, 8.103, 1.345], [3.393, 4.961, 9.896], [7.827, 5.288, 6.129], [3.031, 0.441, 5.428], [3.859, 7.606, 8.902], [7.269, 2.549, 6.635], [7.326, 9.333, 2.871], [6.49, 7.079, 1.736], [2.492, 3.072, 5.268], [3.739, 5.002, 4.963], [10.4, 3.418, 1.818], [7.638, 10.519, 5.077], [6.401, 1.859, 3.958], [0.308, 6.041, 1.701], [10.132, 9.709, 4.281], [5.769, 0.527, 6.718], [4.852, 9.755, 4.477], [9.124, 3.837, 8.019], [1.464, 4.46, 3.45], [4.274, 4.836, 2.412]], "Si": [[6.474, 4.991, 9.703], [8.334, 3.805, 6.605], [9.807, 10.589, 8.08], [4.285, 6.574, 4.965], [7.252, 2.694, 2.75], [0.207, 9.466, 5.667], [5.945, 10.152, 9.883], [7.326, 8.396, 1.47], [3.471, 3.932, 6.281], [2.731, 8.611, 8.216], [1.346, 10.393, 1.737], [0.797, 4.529, 1.966]], "Ti": [[6.003, 10.643, 3.561], [10.57, 7.575, 0.856], [0.063, 2.742, 8.499], [0.404, 3.601, 5.175], [2.947, 0.692, 9.601]]}}, "structure_relaxed_by_dft": {"cubic_cell_side_angstrom": 10.723, "positions_angstrom": {"Al": [[10.241, 1.864, 2.623], [5.306, 7.884, 7.724], [3.857, 5.846, 8.397], [3.057, 9.374, 4.467], [8.516, 9.141, 4.21], [6.076, 2.325, 10.563], [3.781, 1.328, 1.638], [5.99, 5.538, 2.39], [6.937, 9.912, 6.846], [4.051, 0.21, 6.766], [1.904, 4.032, 9.94], [7.894, 1.63, 5.087], [7.015, 6.717, 5.427], [10.551, 7.777, 8.272], [4.026, 4.345, 0.719], [9.622, 6.595, 5.955], [3.164, 3.997, 3.559], [2.25, 1.407, 4.245], [5.783, 2.119, 7.68], [9.533, 5.363, 9.125]], "O": [[4.81, 3.215, 6.662], [5.097, 0.319, 2.109], [1.796, 2.363, 9.39], [1.131, 8.876, 1.165], [6.145, 9.253, 8.526], [8.298, 10.615, 7.567], [0.562, 1.941, 4.058], [2.153, 9.997, 8.855], [10.192, 8.228, 6.429], [4.379, 10.396, 10.253], [3.25, 2.284, 3.015], [2.383, 0.602, 0.806], [6.613, 8.139, 6.445], [10.591, 5.258, 5.39], [8.608, 1.884, 3.284], [2.083, 4.119, 0.996], [9.57, 6.392, 7.714], [5.687, 5.996, 8.651], [10.022, 1.207, 8.969], [6.41, 0.967, 9.493], [0.043, 10.692, 6.75], [6.195, 3.425, 9.14], [7.046, 2.255, 1.234], [1.541, 7.602, 7.953], [2.229, 10.457, 3.15], [4.361, 2.53, 0.431], [2.797, 4.763, 7.457], [6.758, 9.384, 0.313], [5.761, 6.35, 4.259], [7.074, 4.266, 2.962], [5.747, 4.876, 0.456], [10.1, 9.292, 8.981], [8.479, 7.405, 4.719], [1.684, 9.01, 5.441], [0.641, 2.889, 6.845], [10.43, 6.873, 9.924], [4.495, 6.682, 6.59], [9.187, 3.018, 5.411], [0.249, 4.364, 9.537], [10.696, 0.455, 1.771], [3.863, 9.198, 7.117], [3.412, 7.617, 4.18], [7.994, 5.363, 9.926], [3.964, 1.311, 8.19], [8.915, 8.101, 1.317], [3.398, 4.959, 9.88], [7.814, 5.277, 6.123], [3.045, 0.437, 5.412], [3.848, 7.605, 8.906], [7.265, 2.535, 6.639], [7.336, 9.327, 2.869], [6.481, 7.082, 1.739], [2.495, 3.054, 5.26], [3.725, 4.996, 4.965], [10.382, 3.408, 1.827], [7.626, 10.503, 5.076], [6.384, 1.862, 3.962], [0.295, 6.04, 1.709], [10.126, 9.716, 4.278], [5.763, 0.522, 6.715], [4.857, 9.728, 4.464], [9.126, 3.834, 8.009], [1.462, 4.453, 3.453], [4.274, 4.829, 2.418]], "Si": [[6.47, 5.009, 9.694], [8.325, 3.796, 6.6], [9.79, 10.576, 8.089], [4.269, 6.568, 4.97], [7.243, 2.692, 2.748], [0.209, 9.472, 5.667], [5.938, 10.155, 9.869], [7.324, 8.399, 1.468], [3.465, 3.922, 6.276], [2.734, 8.606, 8.19], [1.348, 10.378, 1.726], [0.789, 4.526, 1.971]], "Ti": [[6.001, 10.632, 3.552], [10.572, 7.567, 0.838], [0.06, 2.729, 8.494], [0.402, 3.581, 5.179], [2.934, 0.699, 9.583]]}}, "run_times": ["melt and quench on the learned potential PET-MAD-S 1.6 (with VASP's single points, to correct its pressure), 6 runs (98 to 101 atoms): 5,564 to 8,559 s each on 4 vCPUs (AMD EPYC, Intel Xeon).", "r²SCAN+rVV10 relaxation in VASP, 6 runs (98 to 101 atoms): 203 to 602 s each on 16 vCPUs (AMD EPYC, Intel Xeon).", "r²SCAN response to a field in VASP, 4 runs (98 to 101 atoms): 865 to 1,638 s each on 16 vCPUs (AMD EPYC, Intel Xeon).", "r²SCAN+rVV10 force constants in VASP, 4 runs (98 to 101 atoms): 443 to 743 s each on 16 vCPUs (AMD EPYC, Intel Xeon).", "r²SCAN+rVV10 elastic constants in VASP, 6 runs (98 to 101 atoms): 613 to 1,059 s each on 16 vCPUs (AMD EPYC, Intel Xeon).", "HSE06 levels in VASP, 4 runs (98 to 101 atoms): 89 to 204 s each on 16 vCPUs (AMD EPYC).", "r²SCAN optical spectrum in VASP, 4 runs (98 to 101 atoms): 478 to 765 s each on 16 vCPUs (AMD EPYC, Intel Xeon).", "r²SCAN response to a field in VASP (again, by damped steps, as the Born charges had missed their sum rule) (98 atoms): 1,189 s on 16 vCPUs (Intel Xeon)."]}